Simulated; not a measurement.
{"formula": "Sr2In3Sn", "space_group": "Cm", "property": "Bader charges", "method": {"name": "r²SCAN, with Bader's analysis of the density", "program": "our DFT code", "known_error": "In our tests on over 100 crystals, our DFT code's and VASP's mean charges of an element differed by 0.01 e in the median, and by about 0.3 e at most, in perchlorates, where our DFT code's match a calculation with all the electrons."}, "notes": ["Sites are numbered by element in the order of the structure's list, and are given only where an element's atoms differ by 0.05 e or more.", "A Bader charge is not an oxidation state: in a salt it's usually smaller, and in an alloy it also counts how the atoms share the space.", "Our own script averages the atoms' charges, and gives any maximum of the density on a bond between two like atoms of a non-metal or metalloid to those atoms.", "Electrons between the atoms, as in an electride, count as an atom's unless the density has a maximum there.", "The values leave out spin–orbit coupling."], "values": {"mean_charges_e": {"Sr": 1.33, "In": -0.56, "Sn": -0.99}, "charges_of_unlike_sites_e": {"In1": -0.71, "In2": -0.47, "In3": -0.49}, "mean_basin_volumes_Å3": {"Sr": 21.7, "In": 33.3, "Sn": 38.2}}, "structure": {"cell": {"a": 12.045, "b": 4.913, "c": 7.945, "beta": 129.41}, "sites": [["Sr", "2a", 0, 0, 0], ["Sr", "2a", 0.116, 0, 0.6205], ["In", "2a", 0.3919, 0, 0.5962], ["In", "2a", 0.4043, 0, 0.2301], ["In", "2a", 0.7187, 0, 0.3981], ["Sn", "2a", 0.7163, 0, 0.0118]], "relaxed_in": "r²SCAN", "starting_structure": "a calculated one from the Alexandria database"}, "ground_state": {"method": "r²SCAN", "program": "our DFT code", "energy_above_hull_meV_per_atom": 51, "magnetic_order": "none"}, "run_times": {"this_property": ["Our DFT code, r²SCAN single point with Bader charges (6 atoms, 480 k-points): 40 s on 4 vCPUs (AMD EPYC)."]}}